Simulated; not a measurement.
{"property": "adsorption energy beyond DFT", "adsorbate": "AlCl3", "adsorbate_name": "aluminium trichloride", "adsorbate_formula": "AlCl3", "surface": "W(110), with half a layer of O in threefold hollows (2×1)", "series": ["Adsorption of the methylaluminium chlorides on W(110), with half a layer of O in threefold hollows (2×1), changing the number of Cl", "Adsorption of compounds of Al on W(110), with half a layer of O in threefold hollows (2×1), changing the ligands", "Adsorption of AlCl3 on metals with adsorbed O, changing the metal, with its usual cover of O"], "definition": "The energy of the slab with one adsorbate, less those of the relaxed clean slab and the free adsorbate, so that a negative one means binding. It has no zero-point, thermal or spin–orbit term.", "slab": "The slab was cut from the bulk crystal, with 4 atomic layers. The lowest 2 are held at the bulk's places. Its cell has 64 W and 8 O, and one adsorbate on one side, which is 0.88 per nm².", "structures": "A value beyond DFT is from single points in our DFT code on r²SCAN+rVV10's lattice and structures, and not at its own minimum. The structure with the adsorbate is the lowest found in which it stays whole, from poses that learned potentials proposed. Its Al is bonded to 1 O of the surface; 1 of its Cl is bonded to 2 W of the surface.", "methods": {"RPA": "Exact exchange and the RPA's correlation on PBEsol's orbitals, with PAW, cutoffs of 570 eV for the orbitals and 200 eV for the response, and our DFT code's own corrections for that cutoff and for the mesh. It takes the whole slab, without spin, in a cell 24 Å high, with a shifted 2×2 mesh, and the free adsorbate in a box. The slab has Fermi–Dirac smearing of 0.1 eV.", "the functionals": "Plane-wave PAW DFT in our DFT code, with a dipole correction and Gaussian smearing of 0.2 eV, extrapolated to none. r²SCAN+rVV10 relaxed the slabs at a cutoff of 570 eV with a Γ-centred 3×3 mesh. rev-vdW-DF2 and vdW-DF2 each relaxed the lowest structure and its references again, with no search of its own (so a looser form may be lower in it) and with the slab scaled to its own lattice, at 510 eV (570 for vdW-DF2). VASP 6.6.1 repeated the main single points at 600 eV, from two starts of the spins and with a free moment. Its slabs had real-space projectors, and each of their starts began with a rough run in RPBE. The free adsorbate is in a box, at Γ with 0.01 eV of smearing. Our DFT code's cutoffs are the middle of a smooth edge, and its single points have its search for lower electronic states. The slab's runs have no spin."}, "known_errors": {"beyond DFT": "This sort of face and adsorbate is unchecked against measurements. Against 16 measured energies of NH₃ and small organic molecules on Cu, Ag, Au and Pt, RPA erred by 0.12 eV (18%) on average, and missed our marks for changes between like cases; r²SCAN+rVV10 erred by 0.22 eV (31%) in the same cases. In tests of convergence alone, a finer mesh or a higher response cutoff moved the RPA by 0.01 eV (1%) on average.", "the functionals": "This sort of face wasn't checked against measurements. On others r²SCAN+rVV10 mostly bound small adsorbates too strongly, with mean errors of 23% for atoms, radicals and CO on bare metals, 31% for other molecules there and 41% on bare conducting compounds. Against the RPA on its own structures, on Cu, Ru, Mo and TiN, r²SCAN+rVV10 bound molecules more strongly by 0.42 eV on average (44%, in 38 cases), and atoms and radicals by 0.45 eV (12%, in 17). rev-vdW-DF2 did so by 21% and 13%. In 70 random cases, two searches that were at least as thorough as this one differed by over 0.05 eV in five (by up to 1.2 eV, or about 50%), and in a sixth only one of them found a minimum with the molecule whole. So a lower structure is missed in a few per cent or more. In 25 cases, 1.3 to 2 times the area moved the energy by 0.02 eV on average (1%), and 0.19 at most. On ten metallic faces two more held layers moved CO's and O's energies by 0.06 eV on average (2%), and by 0.13 at most."}, "notes": ["The energies count from a single molecule, but its vapour can be largely dimers or larger clusters, from which it would bind less strongly.", "In r²SCAN+rVV10 the search also met a lower product of a reaction, so the whole adsorbate is at best metastable."], "adsorption_energy_eV": {"RPA": -1.71, "r²SCAN+rVV10": -1.95, "rev-vdW-DF2": -1.67, "vdW-DF2": -1.42}, "agreement": "All the methods agree on the sign.", "structure": {"about": "In Å, from the slab's nearest atom, with z along the outward normal.", "cell_ang": [[10.951, 0.0, 0.0], [-3.65, 10.325, 0.0], [0.0, 0.0, 29.0]], "adsorbate": ["Al 0.43 0.33 1.72", "Cl -1.24 1.02 2.75", "Cl 1.70 -1.08 2.57", "Cl 1.80 2.07 1.10"], "nearest_atoms_of_the_slab": ["O 0.00 0.00 0.00", "W 0.48 1.76 -1.26", "W 3.11 1.80 -1.28", "O -0.96 2.68 -0.15", "O 4.58 2.67 -0.14", "O 0.87 -2.53 -0.18", "W 1.38 -0.87 -1.31", "W 2.19 4.44 -1.38", "W -1.49 -0.75 -1.36", "O 3.62 5.23 -0.16"]}, "run_times": ["the RPA on PBEsol's orbitals, in our DFT code (76 atoms): 297 s on one H100.", "the RPA on PBEsol's orbitals, in our DFT code (72 atoms): 241 s on one H200.", "the RPA on PBEsol's orbitals, for the free adsorbate, in our DFT code (4 atoms): 21 s on one H100."]}